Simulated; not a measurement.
{"formula": "Ac3Cu2RhO9", "space_group": "C2/m", "property": "effective masses", "method": {"name": "r²SCAN without spin–orbit coupling or phonons, as the bare bands' conductivity masses, averaged over each edge's carriers at 300 K", "program": "The DFT code and BoltzTraP2 26.3.1", "known_error": "Our tests don't cover masses that fail their checks, or that are from a gap under 0.1 eV."}, "notes": ["Carrier masses, by BoltzTraP2 on the DFT code's bands in r²SCAN without spin–orbit coupling, whose gap is 0.07 eV. They are averaged over the carriers in all of a band edge's valleys at 300 K, with one relaxation time. The figures in these notes are only a guide, and aren't given as values.", "The remaining notes are on the crystal's structure and ground state.", "r²SCAN binds monovalent Cu in oxides too weakly against divalent Cu and the metal, by about 0.1 eV for each Cu atom in our test against measurement. So it makes Cu₂O unstable against CuO and Cu, though the real one is stable.", "The magnetic orders were compared without spin–orbit coupling, which is strong on Rh, and can change which is lowest.", "r²SCAN can choose the wrong magnetic order, or give one to a crystal that really has none."], "caution": "Some of these results are doubtful; see the notes after them.", "values": {"electron_mass_mₑ": null, "hole_mass_mₑ": null}, "structure": {"cell": {"a": 9.769, "b": 5.536, "c": 6.93, "beta": 91.7}, "sites": [["Cu", "4i", 0.3349, 0, 0.6622], ["Rh", "2a", 0, 0, 0], ["Ac", "2c", 0, 0, 0.5], ["Ac", "4i", 0.3322, 0, 0.1768], ["O", "2d", 0, 0.5, 0.5], ["O", "4f", 0.25, 0.25, 0.5], ["O", "4i", 0.1777, 0, 0.854], ["O", "8j", 0.0667, 0.2496, 0.1807]], "relaxed_in": "r²SCAN", "starting_structure": "a calculated one from the Alexandria database"}, "ground_state": {"method": "r²SCAN", "program": "dft", "energy_above_hull_meV_per_atom": 22, "magnetic_order": "antiferromagnetic"}, "notes_on_the_results": {"notes": ["Electrons: 1.34 mₑ along b, 2.57 at 4° from c and 11.9 at 4° from the normal to the bc plane, with a harmonic mean of 2.46. Their density-of-states mass, with all bands and valleys, is 3.71 mₑ. At the edge's own wavevector, the next band of its spin lies 0.37 eV higher. Among the states within 0.1 eV of the edge, that vertical distance falls to about 0.03 eV.", "Holes: 0.34 mₑ along [10−1], 4.60 along b and 9.18 at 20° from [101], with a harmonic mean of 0.93. Their density-of-states mass, with all bands and valleys, is 2.25 mₑ. At the edge's own wavevector, the next band of its spin lies 0.22 eV lower. Among the states within 0.1 eV of the edge, that vertical distance falls to about 0.05 eV.", "The magnetic cell is twice as large as the crystal's primitive cell. That folds the bands, so the next band can be the same one, brought from another wavevector.", "With a gap under 0.1 eV the masses are unsure, since a slight error in the levels could close it, or change a light mass greatly.", "The remaining notes are on the crystal's structure and ground state.", "The crystal's relaxation began in space group P-3m1 with 15 atoms in the primitive cell, and didn't keep that symmetry.", "Against the structure on which the magnetic orders were first compared, the lowest one's relaxation strains the crystal by up to 2.2% and shifts atoms by up to 0.20 Å.", "The ground state's band edges weren't searched for again with spin–orbit coupling, so its gap with that may be too wide.", "Without a U, the gap in r²SCAN of a compound with moments on an open d shell can be several times too narrow."]}, "run_times": {"this_property": ["r²SCAN single point with band energies, 7 runs (30 atoms, 350 k-points, spin-polarised): from 4.1 min (bands at 259 k-points) to 15 min (bands at 320 k-points) on 16 vCPUs, summing to 66 min.", "BoltzTraP2, band interpolation and Boltzmann transport (30 atoms, 16 bands, 817 irreducible k-points): 33 s on 4 vCPUs (AMD EPYC).", "Together these used 18 vCPU-hours."]}}